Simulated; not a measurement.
{"material": "amorphous Si₈₄Ti₁₀Y₆ oxynitride with 28% N", "family": "silicate, aluminate and oxynitride glasses", "design": {"Al": 0, "Mg": 0, "Sr": 0, "La": 0, "Y": 6, "Sc": 0, "Ta": 0, "Ti": 10, "nitrogen": 28}, "nominal_atomic_percent": {"Si": 30.79, "Ti": 3.67, "Y": 2.2, "O": 45.61, "N": 17.74}, "method": "A learned potential (a NEP fitted to r²SCAN) cooled 16 melts of about 401 atoms from 4096 K at 7 K/ps in LAMMPS. Anions were kept from pairing in the melts, and any percentage of N in the name is of the anions. The densities and neighbours are the potential's, at 300 K, over the 16 that stayed amorphous. The mean coordination counts the anions around a cation, which lie within 2.1 Å of Si, 2.55 Å of Ti and 3 Å of Y, or 0.1 Å more for nitrogen. The neighbours are counted in the same way. The rest are means over small cells, which the potential quenched faster. r²SCAN in the DFT code relaxed the atoms without spin, in a cell whose volume the potential had set, and HSE06 was run on the result. A gap lies between a cell's highest filled and lowest empty levels at Γ, so tail and defect states count. The formation energy is from the elements' crystals and O₂ and N₂ molecules, with no correction. The quench is many orders of magnitude faster than any real melt's, and the glass has no hydrogen or pores, so a deposited film may be denser or lighter. This composition may crystallise, unmix or lose nitrogen when it is really melted.", "check_against_measurements": {"summary": "This method's density was compared with 56 measurements on bulk silicate, aluminate and oxynitride glasses, of which 23 were new after the potential's last refit. It was 4% low on average and 11% low at worst, in the only glass with Ta, and a change between two glasses was off by 3.7% (root mean square). Only one glass had Ti, and every one with nitrogen also had Mg, Sr, Sc, Y or La. The number density is the same quantity over the known mean mass, so it has the same errors. No deposited film was compared, and nor was any gap, formation energy or coordination number.", "properties": {"density": {"bar": "met", "least_change_taken_as_resolved": "8%"}, "number density": {"bar": "met", "least_change_taken_as_resolved": "8%"}}}, "density_g_per_cm3": {"mean": 2.757, "standard_error": 0.011}, "atoms_per_nm3": {"mean": 74.972, "standard_error": 0.302}, "mean_coordination": {"mean": 4.195, "standard_error": 0.007}, "formation_energy_ev_per_atom": {"mean": -2.371, "standard_error": 0.015}, "r2scan_gap_ev": {"mean": 1.771, "standard_error": 0.236}, "hse06_gap_ev": {"mean": 2.905, "standard_error": 0.236}, "each_glass_density_g_per_cm3": [2.762, 2.771, 2.704, 2.727, 2.718, 2.648, 2.787, 2.758, 2.804, 2.812, 2.761, 2.797, 2.774, 2.795, 2.721, 2.773], "neighbours": {"Si": {"O": {"number": 2.577, "distance_angstrom": 1.637}, "N": {"number": 1.426, "distance_angstrom": 1.731}}, "Ti": {"O": {"number": 2.864, "distance_angstrom": 1.938}, "N": {"number": 1.791, "distance_angstrom": 1.996}}, "Y": {"O": {"number": 4.423, "distance_angstrom": 2.385}, "N": {"number": 1.683, "distance_angstrom": 2.468}}}, "small_cells": {"asked": 6, "relaxed": 6, "with_hse06": 6, "whose_relaxation_ended_early": 0, "with_crystalline_order": 0}, "run_times": ["a learned potential's quench at 7 K/ps in LAMMPS, 4 melts to a run, 4 runs (401 atoms): 3,124 to 5,419 s each on 4 vCPUs (AMD EPYC).", "a learned potential's quench of 6 small cells in LAMMPS (79 atoms): 187 s on 4 vCPUs (AMD EPYC).", "r²SCAN relaxation, 6 runs (79 to 82 atoms): 28 to 158 s each on 16 vCPUs (AMD EPYC, Intel Xeon).", "r²SCAN single point, 6 runs (79 to 82 atoms): 7 to 11 s each on 16 vCPUs (Intel Xeon).", "HSE06 single point, 6 runs (79 to 82 atoms): 19 to 37 s each on 16 vCPUs (Intel Xeon)."]}